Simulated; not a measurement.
{"formula": "Mg4InSn5", "space_group": "P4/mmm", "property": "electric field gradients and quadrupole couplings", "method": {"name": "r²SCAN", "program": "dft", "known_error": "In our tests on 74 crystals, 83 quadrupole couplings of various elements lay typically 10% from the measured ones, and within 25% four times in five, though small ones can be far off."}, "notes": ["The gradients are for atoms at rest. Vzz is the tensor's principal value of largest size. A coupling is the size of eQVzz/h, for the isotope's tabulated quadrupole moment Q (Stone, IAEA, INDC(NDS)-0833, 2021). A site's number counts its element's sites in the structure's order.", "Spin–orbit coupling is left out, which can move the gradients at and beside In and Sn. In our tests it moved some heavy elements' by next to nothing, and Bi's in Bi₂Se₃ by over half.", "The remaining notes are on the crystal's structure and ground state.", "r²SCAN puts grey tin, the reference for Sn, about 0.1 eV per atom too far below white tin, the metal (against the real difference in Mehl et al., arXiv:2010.07168). So a metal's formation energy can be about 0.1 eV too high for each Sn atom, as our fit to measured intermetallics also finds, with a wide scatter. That changes its energy above the hull only where elemental Sn is a competing phase."], "caution": "Some of these results are doubtful; see the notes after them.", "structure": {"cell": {"a": 3.289, "c": 22.469}, "sites": [["Mg", "2g", 0, 0, 0.2113], ["Mg", "2g", 0, 0, 0.4041], ["In", "1a", 0, 0, 0], ["Sn", "1d", 0.5, 0.5, 0.5], ["Sn", "2h", 0.5, 0.5, 0.1158], ["Sn", "2h", 0.5, 0.5, 0.3077]], "relaxed_in": "r²SCAN", "starting_structure": "a calculated one from the Alexandria database"}, "values": {"sites": {"Mg1": {"Vzz_1e21_V_per_m2": 0.0}, "Mg2": {"Vzz_1e21_V_per_m2": 0.01}, "In": {"Vzz_1e21_V_per_m2": 2.5, "asymmetry": 0.0, "Vzz_axis": "along c", "isotope": "115In", "quadrupole_coupling_size_MHz": 46.8, "highest_NQR_line_MHz": 7.79}, "Sn1": {"Vzz_1e21_V_per_m2": -11.2, "asymmetry": 0.0}, "Sn2": {"Vzz_1e21_V_per_m2": -6.0, "asymmetry": 0.0}, "Sn3": {"Vzz_1e21_V_per_m2": -10.2, "asymmetry": 0.0}}}, "ground_state": {"method": "r²SCAN", "program": "dft", "energy_above_hull_meV_per_atom": 119, "magnetic_order": "none"}, "notes_on_the_results": {"notes": ["By Löwdin's projections, In's p orbital along the axis of Vzz holds 0.49 electrons, and the two across it 0.53 each on average. These counts move charge from anions to cations, so they compare only between sites with like neighbours, and to about 0.03 electron. In our tests an imbalance of under 0.2 electron followed the gradient poorly.", "At Mg1, Vzz is under 0.005 in size, and is counted as zero.", "At Mg2, Sn1, Sn2 and Sn3, a coarser mesh of k-points may change the gradient by up to a quarter, or by 0.04 × 10²¹ V/m² where it is small.", "At Mg2 the asymmetry comes out as 0.00, and 25Mg's coupling and highest NQR line as 0.047 and 0.014 MHz. Only Vzz is given as a value, and it shows only that the gradient is near zero, since in a metal so small a one may be mostly the k-mesh's noise."]}, "run_times": {"this_property": ["r²SCAN single point with electric field gradients, 2 runs (10 atoms): 14 s (784 k-points) and 15 s (1,764 k-points) on 16 vCPUs (AMD EPYC).", "r²SCAN single point (10 atoms, 484 k-points): 29 s on 4 vCPUs (AMD EPYC).", "Together these used 9.7 vCPU-minutes."]}}